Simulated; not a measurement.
{"formula": "SrZnSnSe4", "space_group": "Ama2", "property": "dielectric response", "method": {"name": "r²SCAN perturbation theory for the field, and r²SCAN+rVV10 finite displacements for the vibrations, at 0 K", "program": "dft", "known_error": "In our tests against measurements, in r²SCAN, electronic permittivities of main-group and closed-shell compounds were typically 4% too high (65 crystals), and static ones under 20 were 4% off (85, mostly measured at room temperature)."}, "notes": ["The indices and the reflectance, at normal incidence, hold well below the gap and above the vibrations, and the polarisability is by Clausius and Mossotti's relation. A single permittivity is a mean over directions, and the single index and the reflectance follow from the mean electronic permittivity. The principal indices are listed lowest first, and the birefringence is their spread.", "Tensors have x along a and y in the plane of a and b, and a Born tensor is that of the atom at its site's listed position, with a row for each direction of the field. An element's sites are numbered in the structure's order.", "The listed frequencies are harmonic, at Γ and transverse, with each degenerate set given once. Stability away from Γ wasn't calculated.", "The static permittivity is for a cell that keeps its shape, so it leaves out any part from a piezoelectric strain.", "The values leave out spin–orbit coupling.", "The remaining notes are on the crystal's structure and ground state.", "The gap in r²SCAN+rVV10 is typically 20 to 30% too narrow, by our tests."], "values": {"static_permittivity": 10.3, "electronic_permittivity": 6.13, "ionic_permittivity": 4.13, "refractive_index": 2.48, "principal_refractive_indices": [2.329, 2.44, 2.646], "birefringence": 0.317, "reflectance_below_the_gap": 0.18, "electronic_polarisability_Å3_per_formula_unit": 29.5, "static_permittivity_tensor": [[9.02, 0, 0], [0, 11.0, 0], [0, 0, 10.8]], "electronic_permittivity_tensor": [[5.43, 0, 0], [0, 5.96, 0], [0, 0, 7.0]], "born_charges_e": [{"site": "Sr", "mean": 2.59, "tensor": [[2.89, 0.05, 0], [0.16, 2.75, 0], [0, 0, 2.12]]}, {"site": "Zn", "mean": 2.01, "tensor": [[1.38, 0, 0], [0, 2.11, 0.17], [0, -0.74, 2.55]]}, {"site": "Sn", "mean": 3.03, "tensor": [[2.62, 0, 0], [0, 3.21, -0.5], [0, 0.08, 3.25]]}, {"site": "Se1", "mean": -2.03, "tensor": [[-1.59, 0, 0], [0, -1.9, 0.03], [0, -0.11, -2.61]]}, {"site": "Se2", "mean": -1.83, "tensor": [[-1.48, 0, 0], [0, -2.37, 0.14], [0, 0.21, -1.64]]}, {"site": "Se3", "mean": -1.88, "tensor": [[-1.91, 0.16, -0.05], [0.19, -1.9, -0.05], [0.04, 0.04, -1.83]]}], "infrared_active_frequencies_cm-1": [40, 49, 57, 69, 74, 76, 83, 91, 93, 100, 114, 119, 122, 127, 130, 137, 143, 152, 153, 154, 160, 162, 196, 199, 225, 226, 230, 235, 235, 270, 270], "permittivity_that_each_adds": [0.0, 0.0, 0.07, 0.12, 0.08, 0.16, 0.0, 0.1, 0.13, 0.0, 0.0, 0.21, 0.0, 0.43, 0.11, 0.65, 0.76, 0.02, 0.17, 0.09, 0.01, 0.03, 0.02, 0.0, 0.15, 0.08, 0.21, 0.35, 0.13, 0.03, 0.02], "other_optical_frequencies_cm-1": [52, 61, 65, 99, 112, 124, 161, 243], "highest_polar_longitudinal_frequency_cm-1": 274}, "structure": {"cell": {"a": 10.876, "b": 10.957, "c": 6.569}, "sites": [["Sr", "4a", 0, 0, 0], ["Zn", "4b", 0.25, 0.1503, 0.4306], ["Sn", "4b", 0.25, 0.2791, 0.9977], ["Se", "4b", 0.25, 0.0852, 0.7785], ["Se", "4b", 0.25, 0.4486, 0.7447], ["Se", "8c", 0.075, 0.2516, 0.2522]], "relaxed_in": "r²SCAN+rVV10", "starting_structure": "a calculated one, made by putting other elements into a structure from the Materials Project or the Crystallography Open Database and relaxing it with the learned potential PET-OMat"}, "ground_state": {"method": "r²SCAN+rVV10", "program": "dft", "energy_above_hull_meV_per_atom": 12, "magnetic_order": "none"}, "notes_on_the_results": {"notes": ["Of the 4.13 that the ions add to the mean permittivity, 0.76 comes from the vibration at 143 cm⁻¹ (kinetic energy 50% Sr and 47% Se), 0.65 from that at 137 cm⁻¹ (42% Se, 37% Sr and 12% Sn) and 0.43 from that at 127 cm⁻¹ (57% Se and 38% Sr). The lowest vibration that adds 0.1 or more is at 69 cm⁻¹ (45% Se, 34% Zn and 20% Sn), and adds 0.12. The polar vibrations' mean frequency, weighted by what each adds and taken over inverse squares, is 128 cm⁻¹. That leaves out those under 69 cm⁻¹, which together add only 0.08.", "The lowest optical vibration's kinetic energy is 56% Se, 22% Sn and 21% Zn, and the highest one's 54% Se and 37% Sn."]}, "run_times": {"this_property": ["r²SCAN+rVV10 finite-difference Γ-point phonons with their ground state (14 atoms, 48 k-points): 2.2 min on 16 vCPUs (AMD EPYC).", "r²SCAN DFPT permittivity and Born charges with their ground state (14 atoms, 48 k-points, further k-points of its own for the field's response): 88 s on 4 vCPUs (AMD EPYC 9R45).", "Together these used 41 vCPU-minutes."]}}